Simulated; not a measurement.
{"formula": "Sr3Ni4Ge4", "space_group": "I-43m", "property": "plasma frequency and Fermi velocity", "method": {"name": "r²SCAN", "program": "The DFT code and BoltzTraP2 26.3.1", "known_error": "In our tests on 28 metals, its plasma frequencies missed the measured ones by 13% in the median and were mostly too high, most of all in the magnets Fe and FeSn, at 1.7 and 2.6 times the measured."}, "notes": ["BoltzTraP2 interpolated the bands from 47 irreducible k-points. The sums over the Fermi surface are at 300 K, without spin–orbit coupling. The plasma frequency is Drude's, unscreened. All electrons are taken to have one mean free path λ, which isn't calculated. Correlations that make electrons heavier are left out.", "These are the figures of the magnetic order that is given, and can change much with that order."], "caution": "The crystal's structure or ground state is in some doubt; see the notes after the results.", "structure": {"cell": {"a": 7.488}, "sites": [["Sr", "6b", 0, 0.5, 0.5], ["Ni", "8c", 0.1274, 0.1274, 0.1274], ["Ge", "8c", 0.3108, 0.3108, 0.3108]], "relaxed_in": "r²SCAN", "starting_structure": "a calculated one from the Alexandria database"}, "values": {"plasma_frequency_eV": 2.52, "rms_fermi_velocity_1e5_m_per_s": 3.72, "resistivity_times_mean_free_path_1e-16_ohm_m2": 33.4, "spin_polarisation_of_current_percent": 95}, "ground_state": {"method": "r²SCAN", "program": "dft", "energy_above_hull_meV_per_atom": 49, "magnetic_order": "ferromagnetic"}, "notes_on_the_results": {"notes": ["The mean plasma frequency is 2.49 eV for the majority spin and 0.38 eV for the minority spin, which add in squares. In these sums the two spins have 0.23 and 0.10 states per eV and atom, with root-mean-square velocities of 4.41 and 1.03 × 10⁵ m/s. With one relaxation time, the current's spin polarisation is 95%, in favour of the majority spin.", "The remaining notes are on the crystal's structure and ground state.", "DFT often gives a metal weak moments that the real one lacks, so this one's may not be real."]}, "run_times": {"this_property": ["r²SCAN single point with band energies, 3 runs (11 atoms, 8×8×8 k-mesh, spin-polarised): from 11 s (bands at 20 k-points) to 1.7 min (bands at 320 k-points) on 16 vCPUs (Intel Xeon), summing to 2.2 min.", "BoltzTraP2, band interpolation and Boltzmann transport, 2 runs (11 atoms): 4 s (10 bands, 20 irreducible k-points) and 5 s (9 bands, 47 irreducible k-points) on 4 vCPUs (AMD EPYC).", "Together these used 36 vCPU-minutes."]}}